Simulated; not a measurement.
{"formula": "Co14Al", "space_group": "P4_2/mnm", "property": "magnetic ground state among collinear orders", "method": {"name": "r²SCAN", "program": "dft", "known_error": "On metals of V to Ni other than oxides and halides in our tests, it told rightly whether a magnet has a net moment or is an antiferromagnet in 82 of 96, made strong magnets' net moments 14% too large on average, and gave moments to 13 of 22 that have no magnetic order. Its competing phases and elements may have used any of our builds. Put on one zero, their energies agreed within 0.13 meV per atom in nine of ten, but about one magnetic run in fifty ended in another state."}, "notes": ["The moments are spins alone, and a site's is that within a sphere whose radius is about 0.4 of its atom's shortest bond.", "A label such as Co1 counts that element's sites, in the structure's order.", "Moments that are too large can reverse the polarisation's sign, as they do in iron.", "r²SCAN puts the magnetic metals Cr, Fe and Co too low in energy beside many of their compounds, so one that has been made can seem unstable, most of all where that element is among its competing phases.", "In our tests r²SCAN made most magnetic metals' net moments too large, a few by over half. A weak moment can be several times too large, and even a large one may not be real."], "caution": "Some of these results are doubtful; see the notes after them.", "structure": {"cell": {"a": 8.554, "c": 4.519}, "sites": [["Co", "4f", 0.4017, 0.4017, 0], ["Co", "8i", 0.0674, 0.7319, 0], ["Co", "8i", 0.1342, 0.4639, 0], ["Co", "8j", 0.1836, 0.1836, 0.2508], ["Al", "2a", 0, 0, 0]], "relaxed_in": "r²SCAN", "starting_structure": "a calculated one from the Open Quantum Materials Database"}, "values": {"magnetic_order": "ferromagnetic", "kind_of_order_is_decided_in_this_method": true, "net_moment_μB_per_formula_unit": 25.13, "magnetisation_T": 1.77, "site_moments_μB": {"Co1": 1.94, "Co2": 1.84, "Co3": 2.05, "Co4": 1.91, "Al": -0.09}, "spin_polarisation_at_fermi_level_percent": -68, "list_of_orders": [{"order": "parallel spins", "energy_meV_per_magnetic_atom": 0}, {"order": "parallel spins (0.2 to 2.1 μB on Co)", "energy_meV_per_magnetic_atom": 161}, {"order": "spins opposed in none of the Co4–Co4 pairs at 2.25 Å, none of the Co1–Co3 pairs at 2.35 Å, all of the Co2–Co3 pairs at 2.36 Å, none at 2.42 Å and all of the Co2–Co4 pairs at 2.44 Å", "energy_meV_per_magnetic_atom": 198}, {"order": "spins opposed in all of the Co4–Co4 pairs at 2.25 Å, none of the Co1–Co3 pairs at 2.35 Å, none of the Co2–Co3 pairs at 2.36 Å, all at 2.42 Å and half of the Co2–Co4 pairs at 2.44 Å", "energy_meV_per_magnetic_atom": 249}]}, "ground_state": {"method": "r²SCAN", "program": "dft", "energy_above_hull_meV_per_atom": 94}, "notes_on_the_results": {"notes": ["By their coarse meshes of k-points, the list's energies can be several meV off.", "The polarisation is averaged over about 0.1 eV, and is negative since it favours the minority spin.", "This is the lowest state found from 28 collinear starts. The list's distances and energies, per Co, are from rougher runs with fewer k-points, on the structure relaxed from parallel spins. With the two compared states relaxed and with the full k-points, the best other state lies 180 meV per Co higher. The list leaves out further states, from +207 up."]}}